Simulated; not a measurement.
{"formula": "YMn2Al2C", "space_group": "P4/mmm", "property": "altermagnetism and spin splitting", "method": {"name": "r²SCAN", "program": "dft", "known_error": "Its classing of a given order agreed with a second analysis for all 137 antiferromagnets in our tests, so it is as sure as the calculated order and structure."}, "notes": ["The remaining notes are on the crystal's structure and ground state.", "r²SCAN can give a metal moments that are too large, or that the real one lacks, and can choose the wrong order."], "structure": {"cell": {"a": 4.021, "c": 5.651}, "sites": [["Y", "1a", 0, 0, 0], ["Mn", "2e", 0, 0.5, 0.5], ["Al", "2h", 0.5, 0.5, 0.2234], ["C", "1b", 0, 0, 0.5]], "relaxed_in": "r²SCAN", "starting_structure": "a calculated one from the Alexandria database"}, "values": {"is_altermagnet": false, "largest_spin_moment_within_a_sphere_μB": 2.6, "best_other_order_less_best_altermagnet_meV_per_magnetic_atom": -146}, "ground_state": {"method": "r²SCAN", "program": "dft", "energy_above_hull_meV_per_atom": 101, "magnetic_order": "antiferromagnetic"}, "notes_on_the_results": {"notes": ["In the calculated order, spins are parallel out to 4.02 Å, and opposed in all of the Mn–Mn pairs at 5.65 Å and in none at 5.69 Å. The real crystal's pattern can be another.", "It isn't an altermagnet, since a translation takes one spin's atoms to the other's, which makes the two spins' bands the same at every k-point. Of the orders that were searched, the best altermagnet lies 146 meV per Mn higher. That compares the best order of each sort on the structure and k-points of the search's rougher runs, and so leaves out what each gains by relaxing."]}}